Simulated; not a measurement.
{"formula": "Cs3In2Sb3", "space_group": "Cmcm", "property": "orbital make-up of the electronic states", "method": {"name": "r²SCAN+rVV10, with Löwdin's projections of the states", "program": "our DFT code", "known_error": "In our tests on 61 crystals, our DFT code and VASP agreed within 0.05 eV on a centre and 1 point on a share nine times in ten, but another choice of orbitals often changes a share by 10 to 60% of itself, and typically moves a centre by 0.1 eV, or by 0.3 for an early metal's d and 0.7 for a metal's p."}, "notes": ["Our DFT code projects the states on free atoms' orbitals, made orthogonal by Löwdin's method, and our own script averages over energy, so counts and shares are approximate.", "A shell's centre is the mean energy of the middle 80% of its filled states, over all its element's atoms, and its marks are the means around their 10% and 90% points. Its count includes its share of the bonds, so a formally empty shell has one too.", "Energies are from the valence-band top, and states are counted down to −17 eV. A shell may have gaps between its marks, so its centre is a mean and needn't be a level. Weight in a distant band can pull a mark far out, and the centre too.", "The shares of the highest filled and the lowest empty state are means over any states that are degenerate with them. Those within 0.3 eV can differ, since a flatter band nearby can outweigh that state.", "The rest of the states lies in shells that aren't named, such as most elements' outer s, or in no orbital, as between the atoms. Most metals' empty p shells aren't projected on, so their neighbours' counts and shares take in part of that weight.", "The empty d shell of Cs isn't projected on, so the other atoms' shares take in part of that weight.", "These states are calculated without spin–orbit coupling, which would split Cs 5p, In 5p and Sb 5p."], "caution": "The crystal's structure or ground state is in some doubt; see the notes after the results.", "values": {"filled_shells": {"Cs 5p": {"electrons_per_atom": 5.9, "centre_eV": -9.87, "lower_mark_eV": -10.4, "upper_mark_eV": -9.1}, "In 5s": {"electrons_per_atom": 1.2, "centre_eV": -5.79, "lower_mark_eV": -9.9, "upper_mark_eV": -4.0}, "In 5p": {"electrons_per_atom": 1.9, "centre_eV": null, "lower_mark_eV": null, "upper_mark_eV": -1.4}, "Sb 5s": {"electrons_per_atom": 1.6, "centre_eV": -8.85, "lower_mark_eV": -10.6, "upper_mark_eV": -5.6}, "Sb 5p": {"electrons_per_atom": 3.9, "centre_eV": -1.94, "lower_mark_eV": -5.1, "upper_mark_eV": -0.6}}, "shares_within_0.3_eV_of_the_valence_band_top_percent": {"Sb 5p": 92, "In 5p": 2, "the rest": 6}, "shares_within_0.3_eV_of_the_conduction_band_bottom_percent": {"Sb 5p": 35, "In 5s": 23, "In 5p": 20, "Sb 5s": 6, "the rest": 16}, "shares_of_the_highest_filled_state_percent": {"Sb 5p": 95, "In 5p": 1, "the rest": 4}, "shares_of_the_lowest_empty_state_percent": {"Sb 5p": 30, "In 5s": 23, "In 5p": 19, "Sb 5s": 9, "the rest": 20}}, "structure": {"cell": {"a": 4.875, "b": 15.256, "c": 16.87}, "sites": [["Cs", "4c", 0, 0.1299, 0.25], ["Cs", "8f", 0, 0.442, 0.1101], ["In", "8f", 0, 0.2603, 0.5945], ["Sb", "4c", 0, 0.824, 0.25], ["Sb", "8f", 0, 0.1444, 0.0427]], "relaxed_in": "r²SCAN+rVV10", "starting_structure": "a calculated one from the Alexandria database"}, "ground_state": {"method": "r²SCAN+rVV10", "program": "our DFT code", "energy_above_hull_meV_per_atom": 27, "magnetic_order": "none"}, "notes_on_the_results": {"notes": ["Part of In 5p lies far down, among the s bands, which pull its lower mark down to −9.8 eV, and can pull its centre too, which comes out at −3.74 eV, so neither is given as a value.", "The highest energy at which Cs 5p holds most of the states is −9.24 eV, with no empty range between that and the next filled states.", "The remaining notes are on the crystal's structure and ground state.", "In r²SCAN+rVV10, a gap as narrow as this crystal's is often half the real one, or less."]}, "run_times": {"this_property": ["Our DFT code, r²SCAN+rVV10 single point with density of states (16 atoms, 147 k-points, 576-point k-mesh for the density of states): 52 s on 16 vCPUs (AMD EPYC)."]}}